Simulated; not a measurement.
{"formula": "CrMnCo2", "space_group": "P4/mmm", "property": "electric field gradients and quadrupole couplings", "method": {"name": "r²SCAN", "program": "dft", "known_error": "In our tests on 74 crystals, none a known magnet or with a U, 83 quadrupole couplings lay typically 10% from the measured ones, but small ones can be far off, and in four salts with nearly degenerate d orbitals Fe's Mössbauer splittings were mostly 1.6 to 3 times too large."}, "notes": ["The gradients are for atoms at rest. Vzz is the tensor's principal value of largest size. A coupling is the size of eQVzz/h, for the isotope's tabulated quadrupole moment Q (Stone, IAEA, INDC(NDS)-0833, 2021).", "The gradients are those of the magnetic state, whose order, uneven filling of the orbitals or slight distortion can give a site a gradient or an asymmetry that the structure's symmetry forbids. Where it makes a site's atoms differ, the largest is given. An NQR line leaves out the hyperfine field of that order, which would split it.", "The remaining notes are on the crystal's structure and ground state.", "r²SCAN puts the magnetic metals Cr, Fe and Co too low in energy beside many of their compounds, so one that has been made can seem unstable, most of all where that element is among its competing phases.", "r²SCAN can give a metal moments that are too large, or that the real one lacks, and can choose the wrong order."], "caution": "Some of these results are doubtful; see the notes after them.", "values": {"sites": {"Cr": {"Vzz_1e21_V_per_m2": -2.23, "asymmetry": 0.0, "isotope": "53Cr", "quadrupole_coupling_size_MHz": 8.08, "highest_NQR_line_MHz": 4.04}, "Mn": {"Vzz_1e21_V_per_m2": -3.03, "asymmetry": 0.0, "isotope": "55Mn", "quadrupole_coupling_size_MHz": 24.1, "highest_NQR_line_MHz": 7.24}, "Co": {"Vzz_1e21_V_per_m2": -3.83, "asymmetry": 0.6, "Vzz_axis": "along c", "isotope": "59Co", "quadrupole_coupling_size_MHz": 38.9, "highest_NQR_line_MHz": 8.03}}}, "structure": {"cell": {"a": 3.524, "c": 3.847}, "sites": [["Cr", "1a", 0, 0, 0], ["Mn", "1c", 0.5, 0.5, 0], ["Co", "2e", 0, 0.5, 0.5]], "relaxed_in": "r²SCAN", "starting_structure": "a calculated one from the Alexandria database"}, "ground_state": {"method": "r²SCAN", "program": "dft", "energy_above_hull_meV_per_atom": 140, "magnetic_order": "ferrimagnetic"}, "notes_on_the_results": {"notes": ["By Löwdin's projections, Co's d orbitals hold 7.81 electrons, and dxy + dx²−y² − (dxz + dyz)/2 − dz² is −0.15, with z along the axis of Vzz. These counts move charge from anions to cations, so they compare only between sites with like neighbours, and to about 0.03 electron. A positive imbalance makes Vzz more positive, but uneven p orbitals, which aren't counted, often outweigh it.", "At Cr and Mn, a coarser mesh of k-points may change the gradient by up to a quarter, or by 0.04 × 10²¹ V/m² where it is small."]}, "run_times": {"this_property": ["r²SCAN single point with electric field gradients, 2 runs (4 atoms, spin-polarised): 51 s (8,092 k-points) and 1.7 min (20,480 k-points) on 16 vCPUs (AMD EPYC).", "r²SCAN single point (4 atoms, 4,312 k-points, spin-polarised): 92 s on 4 vCPUs (AMD EPYC).", "Together these used 46 vCPU-minutes."]}}